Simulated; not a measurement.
{"formula": "TiPt", "space_group": "Pmma", "property": "relaxed structure and ground state", "method": {"name": "vdW-DF3-opt2", "program": "VASP 6.6.1", "in_general": "The crystal is relaxed with density functional theory in VASP, a plane-wave PAW code, using vdW-DF3-opt2, a nonlocal van der Waals functional, with spin. DFT starts from a learned potential's guess (PET-MAD or PET-OMat) where that lies near the starting structure, and from the starting structure too where the guess goes far. A few collinear magnetic orders are tried wherever a moment survives, and the relaxation keeps the starting symmetry unless such an order lowers it. All this is at 0 K, for perfectly ordered crystals, without zero-point energy, spin–orbit coupling or a Hubbard U. VASP gives the energies, forces and stresses, and our own optimiser moves the atoms and the cell, with the stress corrected for the finite cutoff."}, "values": {"volume_Å3_per_atom": 15.35, "density_g_per_cm3": 13.14, "formation_energy_eV_per_atom": -0.945, "band_gap_eV": 0.0, "magnetic_order": "none"}, "structure": {"cell": {"a": 4.601, "b": 2.755, "c": 4.843}, "sites": [["Ti", "2e", 0.25, 0, 0.1969], ["Pt", "2f", 0.25, 0.5, 0.6888]], "relaxed_in": "vdW-DF3-opt2", "starting_structure": "a calculated one from the Materials Project", "before_relaxation": {"space_group": "Pmma", "cell": {"a": 4.6, "b": 2.768, "c": 4.85}, "sites": [["Ti", "2e", 0.25, 0, 0.1988], ["Pt", "2f", 0.25, 0.5, 0.6878]]}}, "notes_on_the_results": {"notes": ["Relaxed TiPt: space group Pmma, 4 atoms in the primitive cell, 15.35 Å³ per atom, 13.14 g/cm³", "Neighbours: Ti has 8 Pt (4 at 2.74, 2 at 2.75 and 2 at 2.82 Å) and 4 Ti (2 at 2.75 and 2 at 2.99 Å) [anticuboctahedron]. Pt has 8 Ti (4 at 2.74, 2 at 2.75 and 2 at 2.82 Å) and 4 Pt (2 at 2.75 and 2 at 2.94 Å) [anticuboctahedron].", "Formation energy: −0.945 eV per atom, from ω-Ti (space group P6/mmm; vdW-DF3-opt2 puts this form 12 meV per atom lower than hcp Ti) and fcc Pt (space group Fm-3m).", "Magnetism: no moments. No lower state came from starting with parallel or opposed spins. The first, coarse run had moments, which died in the relaxation.", "Band gap (vdW-DF3-opt2): none, so it is a metal. The density of states at the Fermi level, averaged over about 0.1 eV, is 1.01 per eV per atom."]}, "run_times": {"this_calculation": ["VASP, vdW-DF3-opt2 single point, 9 runs (light settings): from 31 s (4 atoms, 384 k-points) to 2.6 min (8 atoms, 192 k-points, spin-polarised) on 16 vCPUs, summing to 12 min.", "The learned potential PET-OMat, finite-difference Hessian to precondition DFT's relaxation, 3 runs (4 atoms): 11 s each on 4 vCPUs (AMD EPYC), summing to 33 s.", "VASP, vdW-DF3-opt2 relaxation, 3 runs (4 atoms, 3 steps): from 2.0 min (320 k-points, spin-polarised) to 3.8 min (1,792 k-points) on 16 vCPUs, summing to 8.5 min.", "VASP, vdW-DF3-opt2 single point with band energies (4 atoms, 672 k-points, bands at 307 k-points): 97 s on 16 vCPUs (AMD EPYC).", "Together these used 5.9 vCPU-hours."]}}